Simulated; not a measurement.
{"formula": "Pd3CuZn12", "space_group": "P4/mmm", "property": "plasma frequency and Fermi velocity", "method": {"name": "r²SCAN", "program": "The DFT code and BoltzTraP2 26.3.1", "known_error": "In our tests on 28 metals, its plasma frequencies missed the measured ones by 13% in the median and were mostly too high, most of all in the magnets Fe and FeSn, at 1.7 and 2.6 times the measured."}, "notes": ["BoltzTraP2 interpolated the bands from 4075 irreducible k-points. The sums over the Fermi surface are at 300 K, without spin–orbit coupling. The plasma frequency is Drude's, unscreened. All electrons are taken to have one mean free path λ, which isn't calculated. Correlations that make electrons heavier are left out."], "structure": {"cell": {"a": 3.792, "c": 15.227}, "sites": [["Pd", "1a", 0, 0, 0], ["Pd", "2g", 0, 0, 0.2534], ["Cu", "1b", 0, 0, 0.5], ["Zn", "1c", 0.5, 0.5, 0], ["Zn", "1d", 0.5, 0.5, 0.5], ["Zn", "2h", 0.5, 0.5, 0.252], ["Zn", "4i", 0, 0.5, 0.1264], ["Zn", "4i", 0, 0.5, 0.3798]], "relaxed_in": "r²SCAN", "starting_structure": "a calculated one from the Alexandria database"}, "values": {"plasma_frequency_eV": 7.96, "rms_fermi_velocity_1e5_m_per_s": 11.4, "resistivity_times_mean_free_path_1e-16_ohm_m2": 9.13, "lowest_plasma_frequency_eV": 7.65, "highest_plasma_frequency_eV": 8.11, "resistivity_times_mean_free_path_along_best_axis_1e-16_ohm_m2": 8.74, "resistivity_times_mean_free_path_along_worst_axis_1e-16_ohm_m2": 10.0}, "ground_state": {"method": "r²SCAN", "program": "dft", "energy_above_hull_meV_per_atom": 27, "magnetic_order": "none"}, "notes_on_the_results": {"notes": ["The plasma frequency is 8.11 eV in the ab plane and 7.65 along c, with a root mean square of 7.96. On their own k-mesh, these sums have 0.25 states per eV and atom at the Fermi level.", "The resistivity times λ is 8.74 × 10⁻¹⁶ Ω m² in the ab plane and 10.0 along c, with a harmonic mean of 9.13."]}, "run_times": {"this_property": ["r²SCAN single point with band energies, 15 runs (16 atoms, 256 k-points): from 10 s (bands at 45 k-points) to 63 s (bands at 1,019 k-points) on 16 vCPUs (AMD EPYC), summing to 8.2 min.", "BoltzTraP2, band interpolation and Boltzmann transport, 5 runs (16 atoms, 8 bands): from 19 s (45 irreducible k-points) to 43 s (1,539 irreducible k-points) on 4 vCPUs (AMD EPYC), summing to 2.2 min.", "BoltzTraP2, band interpolation and Boltzmann transport (16 atoms, 8 bands, 4,075 irreducible k-points): 2.1 min on 32 vCPUs (AMD EPYC).", "Together these used 3.5 vCPU-hours."]}}